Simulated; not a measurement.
{"formula": "Sc2Co3Si4", "space_group": "Cmce", "property": "relaxed structure and formation energy", "method": {"name": "r²SCAN", "program": "dft", "known_error": "On alloys and other crystals with few anions or none in our tests, it missed measured formation enthalpies by 0.05 eV per atom and volumes by 1.5% on average. Its competing phases and elements may have used any of our builds. Put on one zero, their energies agreed within 0.13 meV per atom in nine of ten, but about one magnetic run in fifty ended in another state."}, "notes": ["A learned potential took the relaxation's first steps, and DFT finished it. No distortion of lower symmetry was looked for, except any that an order of spins or orbitals brings, so the crystal may be unstable against one.", "The hull is built from a list of measured and predicted phases of these elements, in the same method. Most of those were relaxed by a learned potential and then loosely by DFT, which in a few left the potential's cell as it was.", "In our tests the cohesive energies of 22 transition metals missed by 0.4 eV per atom on average, and a compound carries its elements' errors in proportion.", "The states at the Fermi level are averaged over about 0.1 eV.", "A label such as Co1 counts that element's sites, in the structure's order.", "The formation energy is relative to hcp Sc (ferromagnetic in r²SCAN, unlike the real metal; the moments lower that metal by about 40 meV per Sc atom), ferromagnetic fcc Co (lower in r²SCAN than its usual form) and diamond Si.", "Our list of phases has no other structure of this formula, so none was compared.", "r²SCAN puts the magnetic metals Cr, Fe and Co too low in energy beside many of their compounds, so one that has been made can seem unstable, most of all where that element is among its competing phases. In our tests, the formation energies of CoSb, Co₂P, Zr₂Co, HfCo₂, FeGe, FeSi and Cr₃Si lay about 0.1 to 0.2 eV per atom above measured ones, but those of Pt's alloys with Cr or Fe (CrPt₃, FePt, FePt₃ and Fe₃Pt) lay about as far below."], "values": {"formation_energy_eV_per_atom": -0.679, "energy_above_hull_meV_per_atom": 44, "cohesive_energy_eV_per_atom": 5.22, "band_gap_eV": 0.0, "states_at_fermi_level_per_eV_per_atom": 0.47, "unenhanced_sommerfeld_coefficient_mJ_per_K2_per_mol_of_atoms": 1.11, "density_g_per_cm3": 5.31, "volume_Å3_per_atom": 13.18, "magnetic_order": "none", "dimensions_of_bonding": 3, "is_polar": false, "nearest_neighbours_Å": {"Co–Si": 2.3, "Sc–Co": 2.72}, "neighbours": {"Sc": "7 Co at 2.72 to 3.19 Å, 8 Si at 2.74 to 3.01 Å and 3 Sc (1 at 3.24 and 2 at 3.27 Å)", "Co1": "6 Si (4 at 2.30 and 2 at 2.46 Å) and 6 Sc (4 at 3.05 and 2 at 3.06 Å) [icosahedron]", "Co2": "5 Si (1 at 2.30, 2 at 2.34 and 2 at 2.35 Å), 2 Co at 2.58 Å and 4 Sc (2 at 2.72 and 2 at 3.19 Å)", "Si1": "3 Co at 2.30 Å, 4 Si (2 at 2.58 and 2 at 2.72 Å) and 4 Sc (2 at 2.75 and 2 at 2.87 Å)", "Si2": "5 Co (2 at 2.34, 2 at 2.35 and 1 at 2.46 Å), 2 Si at 2.72 Å and 4 Sc (1 at 2.74, 2 at 2.82 and 1 at 3.01 Å)"}, "lowest_mixture_of_other_formulas": [{"formula": "ScCo2Si2", "space_group": "I4/mmm", "share_of_atoms": 0.556, "formation_energy_eV_per_atom": -0.72, "structure_is_from": "the Materials Project"}, {"formula": "ScCoSi2", "space_group": "P6_3/mmc", "share_of_atoms": 0.444, "formation_energy_eV_per_atom": -0.726, "structure_is_from": "our own calculations"}], "energy_above_that_mixture_meV_per_atom": 44}, "structure": {"cell": {"a": 5.165, "b": 13.651, "c": 6.73}, "sites": [["Sc", "8f", 0, 0.1077, 0.3995], ["Co", "4a", 0, 0, 0], ["Co", "8e", 0.25, 0.267, 0.25], ["Si", "8e", 0.25, 0.4351, 0.25], ["Si", "8f", 0, 0.1798, 0.0188]], "relaxed_in": "r²SCAN", "before_relaxation": {"source": "a calculated one from the Alexandria database", "space_group": "Cmce", "cell": {"a": 5.207, "b": 13.71, "c": 6.78}, "sites": [["Sc", "8f", 0, 0.1072, 0.4005], ["Co", "4a", 0, 0, 0], ["Co", "8e", 0.25, 0.2674, 0.25], ["Si", "8e", 0.25, 0.4362, 0.25], ["Si", "8f", 0, 0.18, 0.0198]]}}, "notes_on_the_results": {"notes": ["The relaxed crystal is itself among the listed phases, one from Alexandria.", "No lower state came from starting with parallel or opposed spins. The first, coarse run had moments, which died in the relaxation."]}, "run_times": {"relaxation_and_ground_state": ["The learned potential PET-OMat, first guess at the structure, which DFT may not use (18 atoms): 11 s on 4 vCPUs (AMD EPYC).", "r²SCAN single point, 3 runs (18 atoms): from 14 s (160 k-points, light settings) to 20 s (48 k-points, spin-polarised) on 4 vCPUs (AMD EPYC), summing to 52 s.", "r²SCAN single point, 14 runs: from 11 s (18 atoms, 160 k-points, spin-polarised, light settings) to 77 s (36 atoms, 96 k-points, spin-polarised, light settings) on 16 vCPUs (AMD EPYC), summing to 6.5 min.", "r²SCAN relaxation, 2 runs (18 atoms, 160 k-points, spin-polarised, 5 steps): 22 to 23 s each on 16 vCPUs (AMD EPYC).", "r²SCAN single point with band energies (18 atoms, 192 k-points, bands at 190 k-points): 16 s on 16 vCPUs (AMD EPYC).", "Together these used 2.1 vCPU-hours."]}}